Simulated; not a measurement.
{"film": "amorphous ZnSnO₃", "guest": "Mo", "charge": "+5", "method": "Plane-wave PAW DFT in our DFT code, at Γ, in fixed periodic cells with one added atom of the guest. Many starts were proposed by a learned potential, and r²SCAN found every structure here, with a cutoff of 330 eV, coarse grids and a held total spin. Energies are single points at those structures, with a free spin and the program's search for lower electronic states, in r²SCAN, r²SCAN+rVV10 and PBEsol at 570 eV, and in HSE06 and DD-PBE0 at 510 eV. (The cutoffs are smooth, and the program's warnings quote their upper ends, 10% higher.) Another method may prefer another site, spin or path than r²SCAN's. DD-PBE0 is PBE0 with 1/ε∞ of exact exchange, here 0.24. A full shell with a wide gap was tested for a magnetic state only in r²SCAN. There is no spin–orbit coupling, and no thermal or zero-point term. A cell's highest filled and lowest empty Kohn–Sham levels are given where they lie at the guest, shifted for its images, which can put them outside the gap.", "cells": "The film is modelled by 6 periodic cells, with no surface, which were chosen from 8 for a low energy and a wide gap. First the learned potential PET-MAD-S 1.6 quenched them from the melt at a median rate of about 60 K/ps, with springs to keep hot anions from pairing. r²SCAN, in an earlier build of our DFT code, then aged each by keeping whichever of over 100 local disturbances lowered it, and r²SCAN+rVV10 relaxed it to zero stress. This record uses 2 of them.", "check_against_measurements": "This film and charge haven't been checked. In the method's main check, which it missed, singly charged ions' barriers in SiO₂ and As₂Se₃ were about a quarter too low. Six looser comparisons were from 56% too low to 31% too high, and four disputed or doubtful measurements were missed by factors of 2 to 9.", "known_errors": "Cells' barriers scatter by a median 21% of their mean. A missed chain leaves a barrier too high, and a missed site too low. Searched twice as hard from another seed, 11 barriers under 2.8 eV moved by a mean of 7% (37% at worst). Higher ones are usually too high: 11 moved by a mean of 12% (39% at worst), mostly downwards. The RPA, at r²SCAN's structures, differed from 113 full shells' barriers by a mean of 4%, and VASP's r²SCAN from 14 barriers by 1%. In cells four times as large, 9 barriers at charge +1 moved by a mean of 1.4%, and 3 other saddles weren't found again. Real films have rarer and deeper traps, and other defects, than a few small cells do.", "film_alone": {"atoms_in_a_cell": {"O": 63, "Sn": 21, "Zn": 21}, "density_g_per_cm3": 6.42, "r²SCAN_permittivity_at_Γ_as_a_median_of_three_cells": {"static": 15.03, "optical": 4.12}, "gap_at_Γ_eV": {"r²SCAN": 1.27, "r²SCAN+rVV10": 1.23, "PBEsol": 0.72, "HSE06": 2.41, "DD-PBE0": 3.04}}, "definitions": "A cell's barrier is the highest top on the lowest chain of hops found that takes the guest from its lowest site to a site at least 10 Å away, and counts from the lowest site. The search, in r²SCAN, pulled the guest from the low sites in many directions, ran elastic bands between some of them, converged the saddles that mattered, and relaxed to both sides of each. The other methods were run only at the first site and r²SCAN's one or two highest tops, so they can miss their own highest. It's that atom's own barrier, with no field and no other defect. The charge is the whole cell's, and the barrier has no correction for its images. The film's strain energy is that of its atoms as they stand, with the guest taken away, over the untouched film. Its lasting change compares the last site with the first, each emptied and relaxed. Two of the film's atoms count as bonded up to 0.33 Å over their covalent radii's sum, unless both are Si, Ge, B or P and they share two or more N, O or C neighbours. A bond is listed as broken or made only if their distance also changes by over 0.5 Å, and a metal's contacts with metals, Si or Ge aren't listed.", "mean_barrier_eV": {"r²SCAN": 7.82, "r²SCAN+rVV10": 7.75, "PBEsol": 7.08, "HSE06": 8.04, "DD-PBE0": 8.02}, "methods_spread_percent_of_r²SCAN's": 12, "methods_agree_on_the_cells'_order": true, "rates": {"about": "log₁₀ of the rate a second of such a move, from each method's mean barrier, with an assumed prefactor of 10¹³ a second, no field, and the film and the charge unchanged. An error of 0.2 eV is 1.5 powers of ten at 400 °C.", "100 °C": {"r²SCAN": -92.6, "r²SCAN+rVV10": -91.7, "PBEsol": -82.6, "HSE06": -95.6, "DD-PBE0": -95.3, "r²SCAN's_slowest_and_fastest_cells": [-98.2, -86.9]}, "400 °C": {"r²SCAN": -45.5, "r²SCAN+rVV10": -45.0, "PBEsol": -40.0, "HSE06": -47.2, "DD-PBE0": -47.0, "r²SCAN's_slowest_and_fastest_cells": [-48.6, -42.4]}}, "by_cell": {"cell 1": {"search": "238 pulls and 16 bands met 266 sites and 6 converged saddles, in 18,615 force calls, of which the last 0 gained little or nothing.", "barrier_eV": {"r²SCAN": 7.4, "r²SCAN+rVV10": 7.34, "PBEsol": 6.64, "HSE06": 7.6, "DD-PBE0": 7.58}, "r²SCAN": {"lowest_site": {"film's_bonds_changed": {"broken": {"Sn–O": 29, "Zn–O": 43}, "made": {"Sn–O": 32, "Zn–O": 38}}, "neighbours_Å": "O 1.80, O 1.82, O 1.87, O 1.88, O 2.04, O 2.42", "guest's_Bader_charge_e": 2.86, "cell's_moment_μB": 1.0, "guest's_Hirshfeld_moment_μB": 0.02, "film's_strain_energy_eV": 11.36, "atoms_within_3.6_Å_of_the_guest_xyz": "O 0.89 -1.49 -0.51; O 0.52 -0.15 1.74; O -1.71 -0.54 0.52; O -0.87 0.72 -1.50; O 1.35 1.44 -0.50; O -0.97 1.88 1.17; Sn 0.62 1.79 -2.50; Zn 0.17 -2.14 2.47; O -1.66 -2.18 -1.79; Sn 0.01 1.48 2.98; Sn -2.95 0.92 1.28; O 1.21 -0.17 -3.13; Zn 0.17 -2.68 -2.07; Zn -2.93 -1.76 -0.45"}, "highest_top": {"distance_from_the_lowest_site_Å": 2.0, "film's_bonds_changed_since_then": {"broken": {"Sn–O": 7, "Zn–O": 12}, "made": {"Sn–O": 6, "Zn–O": 14}}, "neighbours_Å": "O 1.79, O 1.84, O 1.84, O 1.86, O 2.13, O 2.29", "guest's_Bader_charge_e": 2.77, "cell's_moment_μB": 1.0, "guest's_Hirshfeld_moment_μB": 0.01, "film's_strain_energy_eV": 18.39, "atoms_within_3.6_Å_of_the_guest_xyz": "O 0.50 1.31 1.10; O 1.08 -1.45 -0.34; O -0.58 -1.03 1.41; O -0.55 -0.02 -1.77; O -1.84 1.02 0.31; O 1.78 0.96 -1.07; Zn -0.62 -2.57 -0.83; Sn -1.36 0.62 2.38; O -2.20 -1.64 -0.62; O 2.65 -0.06 1.95; Sn 2.46 -1.90 1.15; Sn 1.21 2.89 -1.23; Sn -2.11 2.56 -1.15; Sn -3.57 -0.29 -0.19"}, "hops": [{"top_eV": 3.87, "top_is": "the highest point of a pull or a band, as no saddle converged", "neighbours_at_the_top_Å": "O 1.79, O 1.85, O 1.88, O 2.02, O 2.15, O 2.35", "next_site_eV": 1.21, "neighbours_there_Å": "O 1.78, O 1.79, O 1.82, O 2.04, O 2.13, O 2.23", "guest_moves_Å": 1.6, "film's_largest_move_Å": 1.5, "lesser_sites_passed": 1}, {"top_eV": 5.45, "top_is": "the highest point of a pull or a band, as no saddle converged", "neighbours_at_the_top_Å": "O 1.78, O 1.79, O 1.89, O 1.95, O 1.97, O 2.72", "next_site_eV": 1.48, "neighbours_there_Å": "O 1.76, O 1.78, O 1.80, O 2.02, O 2.09, O 2.44", "guest_moves_Å": 0.3, "film's_largest_move_Å": 1.1}, {"top_eV": 7.4, "top_is": "the highest point of a pull or a band, as no saddle converged", "neighbours_at_the_top_Å": "O 1.79, O 1.84, O 1.84, O 1.86, O 2.13, O 2.29", "next_site_eV": 0.69, "neighbours_there_Å": "O 1.73, O 1.79, O 1.83, O 1.89, O 2.21, O 2.32", "guest_moves_Å": 2.5, "film's_largest_move_Å": 2.9, "lesser_sites_passed": 1}, {"top_eV": 5.34, "top_is": "the highest point of a pull or a band, as no saddle converged", "neighbours_at_the_top_Å": "O 1.75, O 1.78, O 1.79, O 1.93, O 2.13, O 2.56", "next_site_eV": 0.58, "neighbours_there_Å": "O 1.68, O 1.92, O 1.98, O 1.98, O 2.04, O 2.11", "guest_moves_Å": 2.4, "film's_largest_move_Å": 2.8, "lesser_sites_passed": 4}, {"top_eV": 6.53, "top_is": "the highest point of a pull or a band, as no saddle converged", "neighbours_at_the_top_Å": "O 1.76, O 1.86, O 1.87, O 1.88, O 1.91", "next_site_eV": 1.97, "neighbours_there_Å": "O 1.73, O 1.80, O 1.84, O 2.04, O 2.09, O 2.51", "guest_moves_Å": 2.4, "film's_largest_move_Å": 2.7, "lesser_sites_passed": 1}, {"top_eV": 5.94, "top_is": "the highest point of a pull or a band, as no saddle converged", "neighbours_at_the_top_Å": "O 1.78, O 1.79, O 1.84, O 1.96, O 2.20, O 2.35", "next_site_eV": 0.08, "neighbours_there_Å": "O 1.76, O 1.77, O 1.88, O 1.90, O 2.03, O 2.69", "guest_moves_Å": 3.4, "film's_largest_move_Å": 3.0, "lesser_sites_passed": 4}], "film's_bonds_changed_at_the_end": {"broken": {"Sn–O": 21, "Zn–O": 23}, "made": {"Sn–O": 20, "Zn–O": 27}}, "lasting_change_in_the_film_eV": 0.0}}, "cell 2": {"search": "216 pulls and 8 bands met 211 sites and 2 converged saddles, in 14,288 force calls, of which the last 5,170 gained little or nothing.", "barrier_eV": {"r²SCAN": 8.23, "r²SCAN+rVV10": 8.17, "PBEsol": 7.53, "HSE06": 8.48, "DD-PBE0": 8.46}, "r²SCAN": {"lowest_site": {"film's_bonds_changed": {"broken": {"Zn–O": 11, "Sn–O": 3}, "made": {"Sn–O": 3, "Zn–O": 15}}, "neighbours_Å": "O 1.74, O 1.78, O 1.86, O 1.96, O 2.23, O 2.42", "guest's_Bader_charge_e": 2.83, "cell's_moment_μB": 1.0, "guest's_Hirshfeld_moment_μB": 0.01, "film's_strain_energy_eV": 10.76, "atoms_within_3.6_Å_of_the_guest_xyz": "O 0.45 1.38 -0.96; O 0.56 0.35 1.65; O -1.74 0.64 0.08; O 1.68 -0.79 -0.63; O -0.90 -1.88 0.80; O -1.17 -1.21 -1.75; Zn -0.91 1.29 2.81; Sn -2.91 0.02 -1.59; Zn -0.64 2.55 -2.16; Zn 2.35 0.10 2.47; Sn -1.24 -3.19 -0.70; O 1.22 -0.01 -3.31; O 0.63 -2.99 -1.81"}, "highest_top": {"distance_from_the_lowest_site_Å": 5.8, "film's_bonds_changed_since_then": {"broken": {"Zn–O": 14, "Sn–O": 4}, "made": {"Zn–O": 13, "Sn–O": 6}}, "neighbours_Å": "O 1.70, O 1.85, O 1.89, O 1.92, O 2.30, O 2.33", "guest's_Bader_charge_e": 2.71, "cell's_moment_μB": 1.0, "guest's_Hirshfeld_moment_μB": 0.02, "film's_strain_energy_eV": 16.69, "atoms_within_3.6_Å_of_the_guest_xyz": "O -0.97 1.33 -0.41; O -0.63 -0.25 1.72; O 0.57 -1.36 -1.19; O 1.75 0.56 0.58; O 0.98 1.12 -1.75; O -2.10 -0.73 -0.70; Zn -2.08 -1.65 0.98; O 1.74 -1.82 1.68; Zn 1.24 -0.42 2.80; Sn 1.84 2.52 -0.33; Sn 1.45 -2.90 -0.15; O -0.52 -3.18 0.51; Sn 1.80 -0.40 -2.82; O 0.05 3.43 -0.61; Zn -0.22 2.62 -2.38"}, "hops": [{"top_eV": 7.78, "top_is": "the highest point of a pull or a band, as no saddle converged", "neighbours_at_the_top_Å": "O 1.86, O 1.93, O 1.96, O 2.06, O 2.25, O 2.50, O 2.52", "next_site_eV": 2.95, "neighbours_there_Å": "O 1.75, O 1.86, O 1.96, O 2.12, O 2.20, O 2.22, O 2.23", "guest_moves_Å": 1.1, "film's_largest_move_Å": 2.7, "lesser_sites_passed": 2}, {"top_eV": 8.23, "top_is": "the highest point of a pull or a band, as no saddle converged", "neighbours_at_the_top_Å": "O 1.70, O 1.85, O 1.89, O 1.92, O 2.30, O 2.33", "next_site_eV": 2.82, "neighbours_there_Å": "O 1.76, O 1.80, O 1.80, O 1.91, O 2.01", "guest_moves_Å": 5.4, "film's_largest_move_Å": 2.7, "lesser_sites_passed": 7}, {"top_eV": 7.34, "top_is": "the highest point of a pull or a band, as no saddle converged", "neighbours_at_the_top_Å": "O 1.74, O 1.78, O 1.82, O 2.14, O 2.42", "next_site_eV": 1.83, "neighbours_there_Å": "O 1.75, O 1.77, O 1.81, O 1.96, O 2.00", "guest_moves_Å": 1.5, "film's_largest_move_Å": 1.5}, {"top_eV": 7.32, "top_is": "the highest point of a pull or a band, as no saddle converged", "neighbours_at_the_top_Å": "O 1.71, O 1.76, O 1.79, O 1.81", "next_site_eV": 2.51, "neighbours_there_Å": "O 1.75, O 1.76, O 1.76, O 1.84", "guest_moves_Å": 1.6, "film's_largest_move_Å": 3.7, "lesser_sites_passed": 2}, {"top_eV": 5.71, "top_is": "the highest point of a pull or a band, as no saddle converged", "neighbours_at_the_top_Å": "O 1.73, O 1.76, O 1.78, O 1.87", "next_site_eV": 2.75, "neighbours_there_Å": "O 1.67, O 1.81, O 1.86, O 1.95, O 2.24", "guest_moves_Å": 0.7, "film's_largest_move_Å": 2.0}, {"top_eV": 6.2, "neighbours_at_the_top_Å": "O 1.65, O 1.80, O 1.81", "next_site_eV": 5.12, "neighbours_there_Å": "O 1.66, O 1.77, O 1.83, O 2.04, O 2.61", "guest_moves_Å": 2.0, "film's_largest_move_Å": 1.7}], "film's_bonds_changed_at_the_end": {"broken": {"Sn–O": 15, "Zn–O": 29}, "made": {"Zn–O": 27, "Sn–O": 15}}, "lasting_change_in_the_film_eV": 1.66}}}, "doubts": ["Some of these results are doubtful; see the notes after them."], "notes_on_the_results": {"doubts": ["At the lowest site in cell 1, in r²SCAN, r²SCAN+rVV10, PBEsol, HSE06 and DD-PBE0, an electron lies in the film, away from the guest.", "At the lowest site in cell 1, the program questions the state or energy in HSE06 and DD-PBE0 (gap_may_close).", "At the highest top in cell 1, in r²SCAN, r²SCAN+rVV10, PBEsol, HSE06 and DD-PBE0, an electron lies in the film, away from the guest.", "At the highest top in cell 1, the program questions the state or energy in HSE06 and DD-PBE0 (gap_may_close).", "The highest top in cell 1 is the highest point of a pull or a band, as no saddle converged, so it's rough, and more often too high than too low.", "The search in cell 1 was still finding lower chains or sites near its end.", "At the lowest site in cell 2, in r²SCAN, r²SCAN+rVV10, PBEsol, HSE06 and DD-PBE0, an electron lies in the film, away from the guest.", "At the lowest site in cell 2, the program questions the state or energy in HSE06 and DD-PBE0 (gap_may_close).", "At the highest top in cell 2, in r²SCAN, r²SCAN+rVV10, PBEsol, HSE06 and DD-PBE0, an electron lies in the film, away from the guest.", "At the highest top in cell 2, the program questions the state or energy in HSE06 and DD-PBE0 (gap_may_close).", "The highest top in cell 2 is the highest point of a pull or a band, as no saddle converged, so it's rough, and more often too high than too low.", "In cell 2 the guest leaves the film damaged, so a lower way probably exists, which may be a collective one."]}, "run_times": ["further relaxations at one charge, in r²SCAN at the searches' cutoff, in our DFT code, 2 runs (106 atoms): 190 to 206 s each on one H100.", "a stretch of the search for hops, in r²SCAN at the searches' cutoff, in our DFT code, 4 runs (106 atoms): 751 to 2,768 s each on one H100.", "searches for saddles and their ends with a learned potential, and not DFT, 4 runs (106 atoms): 547 to 764 s each on one shared H100.", "single points in r²SCAN, with the search for lower states, in our DFT code, 8 runs (105 to 106 atoms): 127 to 980 s each on 8 vCPUs (AMD EPYC 9755, Intel Xeon 6975P-C).", "single points in r²SCAN, then r²SCAN+rVV10, then PBEsol, with the search for lower states, in our DFT code, 4 runs (106 atoms): 201 to 383 s each on 8 vCPUs (AMD EPYC 9755, Intel Xeon 6975P-C).", "single points in HSE06, then DD-PBE0, with the search for lower states, in our DFT code, 4 runs (106 atoms): 25 to 37 s each on one H100.", "relaxations of the film with the guest taken out, in r²SCAN at the searches' cutoff, in our DFT code, 2 runs (105 atoms): 516 to 853 s each on 4 vCPUs (AMD EPYC 9755)."]}